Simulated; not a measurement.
{"property": "XPS core-level shifts at a defect", "host": "bixbyite Y₂O₃", "formula": "Y2O3", "space_group": "Ia-3", "defect": "F on a site of O next to Si on a site of Y", "symbol": "F_O–Si_Y(+2)", "charge": 2, "series": ["Core-level shifts of F in bixbyite Y₂O₃", "Core-level shifts of Si in bixbyite Y₂O₃", "Core-level shifts of the host's atoms around a guest on a site of O next to Si on a site of Y in bixbyite Y₂O₃"], "method": "Every value is calculated by DFT, and not measured, in the plane-wave PAW program VASP 6.6.1. The cell has 160 sites, on a lattice from r²SCAN in our DFT code, with one mean-value k-point, a cutoff of 410 eV and the PAW files F, O, Si_GW and Y_sv. The start is the lowest state of this charge in an earlier search of many sites, shapes and spins, in r²SCAN and HSE06. Its relaxation is in the meta-GGA r²SCAN, as a closed shell. That state's bonds, charges and core levels are used to choose at most three atoms, within 5.5 Å of the defect. On that structure, r²SCAN, the screened hybrid HSE06 and the GGA PBEsol give each one's binding energy as the difference of two total energies (ΔSCF), without and with a whole core hole. Its electron leaves the cell, the valence electrons relax, and the atoms and the other core electrons are held. The hole has no spin, and there is no spin–orbit coupling. Such an energy holds a constant of the PAW file, so only its shift is given, from a reference in the same supercell. Our own code aligns each cell with the perfect one by its far atoms' core levels, and takes out the potential of a charged defect's images, as Kumagai and Oba's point charges (Phys. Rev. B 89, 195205) in the crystal's calculated static permittivity. Bader charges are from critic2, with the smooth valence density summed in the whole density's basins, so they can differ from all-electron ones. The warm-ups start from neutral atoms' density, which in a charged cell draws a harmless warning from VASP's mixer (BRMIX).", "definitions": "A positive shift is to a higher binding energy. It's that between two peaks of one sample, with one Fermi level, in the limit of few defects. A defect that moves the Fermi level also moves all the peaks together, which isn't counted. A charged defect's own potential is counted, with no screening by free carriers or by a nearby defect of the other sign. The initial-state part is from the Kohn–Sham core level in the ground state, and the screening part is the rest, which is negative where the electrons screen the hole better than at the reference. The final state is the one that an SCF with a closed shell reached, and there are no satellites, widths or intensities. Few atoms lie beside a dilute defect, so a shift doesn't show that its peak could be seen. A small v is a vacancy.", "lab_check": "This method missed its lab check, whose mark was a mean miss of 25%. On 36 shifts of a host's atom with one or two known bonds changed, r²SCAN's mean miss was 0.63 eV, or 56% of the measured shifts' mean size (59% in HSE06 and 52% in PBEsol). Of the 34 that were measured at 0.3 eV or more, it gave 33 the right sign and 1 almost no shift, but it gave the smaller shift of Si–H in silicon the wrong sign. All are lines of O, C, Si, Ge or As, so no metal's line was checked, and none was measured at a lone defect in a bulk crystal. They are of the same bond at a surface, at an interface or in a film, where its strain, screening and charge differ. Our shift was too large in 13 of the 14 where our defect was charged (mostly O–H), and too small in 15 of the 22 where it was neutral. On 6 shifts between two forms of a guest, mostly in heavily doped or implanted samples, r²SCAN's mean miss was 2.55 eV (89%), with every sign right. Most of that miss is from two shifts in SiO₂ between forms of opposite charge, which it made about 2.5 times too large.", "known_error": "In our tests in r²SCAN, a cell about twice as large moved 35 shifts at 16 charged defects by a mean 0.02 eV (1.5% of their mean size) and at most 0.08, and 12 shifts at 6 neutral ones by a mean 0.04 eV (6%) and at most 0.15, at a deep defect in silicon. A cutoff of 600 eV with harder PAW files for the light elements moved 20 shifts by a mean 0.01 eV (0.7%). Like atoms' core levels in the perfect cells differ by up to 0.04 eV, and mostly by under 0.01, so a shift of under 0.1 eV means little. Searching 61 defects again, with three times the random moves, found a lower state at 7 of their 183 stable charges (4%).", "notes": ["In our tests on a few gas molecules, the frozen core of this PAW file for Si made Si 2p shifts about 10% larger than all-electron ΔSCF's in PySCF with bonds to F or Cl, and about 20% with bonds to O."], "lines": [{"line": "F 1s", "atom": "F1", "which": "the defect's own F", "neighbours_in_r²SCAN": "3 Y at 2.25 to 2.30 Å and 3 O at 2.75 to 2.81 Å", "Bader_charge_in_r²SCAN_e": -0.84, "against": "the line of F_O(+1) in the same crystal", "shift_eV": {"r²SCAN": -0.26, "HSE06": -0.26, "PBEsol": -0.23}, "agreement_between_methods": "The three methods agree on the sign. They span 0.03 eV, or 12% of their mean size.", "parts_in_r²SCAN_eV": {"initial_state": -0.29, "screening": 0.03}, "alignment_and_images_included_in_r²SCAN_eV": 0.2, "reference_sites_in_r²SCAN": [{"neighbours": "4 Y at 2.35 to 2.48 Å and 5 O at 2.87 to 3.02 Å", "Bader_charge_e": -0.86}]}, {"line": "Si 2p", "atom": "Si2", "which": "the defect's own Si", "neighbours_in_r²SCAN": "4 O at 1.68 to 1.69 Å", "Bader_charge_in_r²SCAN_e": 3.16, "against": "the line of Si_Y(+1) in the same crystal", "shift_eV": {"r²SCAN": 0.23, "HSE06": 0.24, "PBEsol": 0.22}, "agreement_between_methods": "The three methods agree on the sign. They span 0.02 eV, or 9% of their mean size.", "parts_in_r²SCAN_eV": {"initial_state": 0.22, "screening": 0.01}, "alignment_and_images_included_in_r²SCAN_eV": 0.22, "reference_sites_in_r²SCAN": [{"neighbours": "4 O at 1.69 Å", "Bader_charge_e": 3.16}]}, {"line": "O 1s", "atom": "O6", "which": "the O whose bonds the defect changes most, or one of several such, which is on or near a site of its own, 1.7 Å from the nearest part of the defect", "neighbours_in_r²SCAN": "1 Si at 1.69 Å and 3 Y at 2.42 to 2.54 Å", "Bader_charge_in_r²SCAN_e": -1.58, "against": "the line of O in the perfect crystal", "shift_eV": {"r²SCAN": 1.74, "HSE06": 1.77, "PBEsol": 1.61}, "agreement_between_methods": "The three methods agree on the sign. They span 0.16 eV, or 9% of their mean size.", "parts_in_r²SCAN_eV": {"initial_state": 1.32, "screening": 0.42}, "alignment_and_images_included_in_r²SCAN_eV": 0.44, "reference_sites_in_r²SCAN": [{"neighbours": "4 Y at 2.25 to 2.33 Å", "Bader_charge_e": -1.47}]}], "structure_in_r²SCAN": {"shape": "One F lies 0.46 Å from a 4-fold site of O, with 3 Y at 2.25 to 2.30 Å and 3 O at 2.75 to 2.81 Å. One Si lies 0.34 Å from a 6-fold site of Y, with 4 O at 1.68 to 1.69 Å. Those two atoms are 2.97 Å apart. The site of Y that holds Si is of kind 2 of 2, which has 6 O at 2.25 to 2.33 Å in the perfect crystal.", "largest_force_eV_per_Å": 0.03, "nearest_and_most_shifted_atoms": {"columns": "atom, x, y and z (Å from the defect's middle), Bader charge (e), and initial-state shift (eV; F 1s, O 1s, Si 2p and Y 3d) from its own site in the perfect crystal, or for one of the defect's own atoms from its reference", "rows": ["F1 -0.909 -0.890 0.765 -0.84 -0.29", "Si2 0.909 0.890 -0.765 +3.16 +0.22", "O3 1.949 1.803 -1.719 -1.59 +1.28", "O4 0.042 -0.139 -1.775 -1.59 +1.12", "O5 0.026 1.838 0.315 -1.59 +1.12", "O6 1.927 -0.041 0.218 -1.58 +1.32", "Y7 -1.767 -1.763 -1.121 +2.21 +0.86", "Y8 0.958 -1.436 1.945 +2.22 +0.80", "Y9 -1.755 0.923 1.905 +2.22 +1.01", "O10 -0.339 -0.115 3.337 -1.46 +0.53", "O11 -2.778 -2.895 0.468 -1.45 +0.48", "O12 -0.891 2.665 -2.313 -1.42 -0.12", "O13 -0.226 -3.007 2.920 -1.46 +0.48", "O14 -3.196 -0.442 2.882 -1.45 +0.55", "O15 -3.057 -0.141 -1.937 -1.47 +0.53", "O16 -3.054 1.933 0.387 -1.47 +0.54", "Y17 0.975 -2.099 -3.421 +2.19 +0.83", "Y18 0.980 3.906 1.863 +2.19 +0.83"]}, "references": {"F_O(+1)": "One F lies on a 4-fold site of O, with 4 Y at 2.35 to 2.48 Å and 5 O at 2.87 to 3.02 Å.", "Si_Y(+1)": "One Si lies 0.36 Å from a 6-fold site of Y, with 4 O at 1.69 Å. The site of Y that holds Si is of kind 2 of 2, which has 6 O at 2.25 to 2.33 Å in the perfect crystal."}, "primitive_cell_Å": ["5.3045 5.3045 5.3045", "5.3045 -5.3045 -5.3045", "-5.3045 5.3045 -5.3045"], "supercell_matrix": [[-1, 1, 0], [0, -1, 1], [1, 2, 1]], "nearest_image_Å": 15}, "run_times": ["r²SCAN relaxation in VASP, with core levels and a triplet's single point, 3 runs (160 atoms): 1,591 to 3,955 s each on 16 vCPUs (AMD EPYC, Intel Xeon).", "r²SCAN relaxation of the perfect cell in VASP, with core levels and Bader charges (160 atoms): 566 s on 16 vCPUs (AMD EPYC).", "r²SCAN single point in VASP, and its Bader charges in critic2, 4 runs (160 atoms): 392 to 779 s each on 16 vCPUs (AMD EPYC, Intel Xeon).", "r²SCAN single points without a core hole and with each, in VASP, from a semilocal warm-up, 4 runs (160 atoms): 598 to 1,654 s each on 16 vCPUs (AMD EPYC, Intel Xeon).", "HSE06 single point without a core hole, in VASP, from a semilocal warm-up, 4 runs (160 atoms): 2,717 to 4,170 s each on 16 vCPUs (AMD EPYC).", "HSE06 single point with a core hole, in VASP, from a semilocal warm-up, 6 runs (160 atoms): 3,563 to 4,435 s each on 16 vCPUs (AMD EPYC, Intel Xeon).", "PBEsol single points without a core hole and with each, in VASP, from a semilocal warm-up, 4 runs (160 atoms): 494 to 1,138 s each on 16 vCPUs (AMD EPYC, Intel Xeon).", "PBEsol single point without a core hole, in VASP, from a semilocal warm-up (160 atoms): 256 s on 16 vCPUs (AMD EPYC)."]}